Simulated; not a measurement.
{"formula": "YAm4O9", "space_group": "Imm2", "property": "band gap", "method": {"name": "HSE06, without phonons or spin–orbit coupling", "program": "dft"}, "notes": ["HSE06 exaggerates a metal's splitting of the spins, and can make a half-metal of one that really has no such gap, or no moments.", "The calculation keeps the crystal's symmetry, so it could miss a gap that needs orbitals or charges to order, or atoms to pair.", "The remaining notes are on the crystal's structure and ground state.", "Nearly all the compounds of Am from which the hull is built are copies of like elements' compounds, so a missing competing phase is likelier than usual.", "A partly filled 5f shell has several states in r²SCAN, and a calculation can end in one that is up to 0.1 eV per atom above the lowest, with another gap and another ranking of the magnetic orders. In our tests against measurement, r²SCAN bound trivalent americium too weakly, by about 0.8 eV for each Am atom, and tetravalent by 0.4. So it can make americium divalent where it really isn't.", "r²SCAN can give a metal moments that are too large, or that the real one lacks, and can choose the wrong order."], "caution": "Some of these results are doubtful; see the notes after them.", "values": {"band_gap_eV": 0.0, "gap_of_one_spin_eV": 5.29}, "structure": {"cell": {"a": 3.787, "b": 19.206, "c": 5.423}, "sites": [["Y", "2a", 0, 0, 0], ["Am", "4d", 0, 0.1991, 0.0505], ["Am", "4d", 0, 0.3954, 0.0552], ["O", "2b", 0, 0.5, 0.2878], ["O", "4d", 0, 0.0824, 0.3039], ["O", "4d", 0, 0.1055, 0.7989], ["O", "4d", 0, 0.2957, 0.3016], ["O", "4d", 0, 0.3042, 0.8013]], "relaxed_in": "r²SCAN", "starting_structure": "a guess, made by putting other elements into another crystal's structure, with its cell estimated from like compounds, by learned potentials and a fit to DFT's volumes"}, "ground_state": {"method": "r²SCAN", "program": "dft", "energy_above_hull_meV_per_atom": 45, "band_gap_eV": 0.0, "band_gap_with_spin_orbit_eV": 0.0, "magnetic_order": "ferromagnetic", "kind_of_order_is_decided_in_this_method": false}, "notes_on_the_results": {"notes": ["It is a half-metal in HSE06: the minority spin has a gap of 5.29 eV, with the Fermi level about 2.5 eV above the gap's lower edge.", "In r²SCAN it is a half-metal too.", "The remaining notes are on the crystal's structure and ground state.", "The ground state's moments on americium are the spins alone, without the orbital moments that spin–orbit coupling brings. The real moments on americium, and their order, may be quite different, or they may vanish.", "The magnetic order is undecided, since the lowest states are too close to rank with confidence.", "r²SCAN puts the filled 5f levels of americium too high and the empty ones too low, which can close a gap, and then makes its magnetic order unreliable. Such salts are usually insulators, so the real crystal may well have a gap."], "on_the_method": {"known_error": "In our tests HSE06 and r²SCAN disagreed on which magnets are half-metals, as on Co₂MnSi and Co₂FeSi, and we have no test of one spin's gap against measurement."}}, "run_times": {"this_property": ["HSE06 single point with band energies, 4 runs (14 atoms, 100 k-points, bands at 7 k-points, spin-polarised): 5.7 to 32 min each on 16 vCPUs, summing to 67 min.", "PBEsol+U single point, 3 runs (14 atoms, 15 k-points, spin-polarised): 20 to 21 s each on 4 vCPUs (Intel Xeon), summing to 62 s.", "PBEsol+U search for the lowest filling of the orbitals (14 atoms, 15 k-points, spin-polarised, light settings): 6.2 min on 4 vCPUs (Intel Xeon).", "Together these used 18 vCPU-hours."]}}